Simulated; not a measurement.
{"material": "amorphous Mg₀.₆Zr₀.₄O₁.₄ on 4H-SiC", "family": "amorphous insulators on GaN and silicon carbide", "design": {"channel": "4H-SiC", "host": "Mg", "guest": "Zr", "share": 0.4, "nitrogen": 0}, "what": "one cell of amorphous Mg₀.₆Zr₀.₄O₁.₄", "formula": "Mg28Zr19O66", "method": "Quenched from the melt with the learned potential PET-MAD, which also gave the vibrations, and relaxed with its cell in r²SCAN (our DFT code). The gap with vibrations is from one snapshot, so its difference from the gap at rest is noisy. A gap is at Γ. It passes over one filled level for every 20 anions, and up to as many empty ones that are spread over fewer than ten atoms. The optical permittivity is from r²SCAN in VASP.", "check_against_measurements": {"summary": "Barriers for holes were compared with 18 photoemission values from three groups, mostly of simple oxides on GaN. A change of insulator within one group's values was 0.63 eV off, against 1.03 eV for predicting no change, but among the metal oxides alone it was hardly better than predicting no change. Barriers for electrons failed the same check (1.6 eV off, no better than no change), and oxynitrides, the interface's own dipole and the other properties are unchecked.", "properties": {"barrier for holes": {"bar": "missed, with an error in a change of 0.63 eV, where 0.5 was allowed and predicting no change gives 1.03", "least_change_taken_as_resolved": "0.65 eV"}}, "failed": {"barrier for electrons": "an error in a change of 1.63 eV, against a bar of 0.50 and 1.60 for predicting no change"}}, "known_limit": "Against 12 measured cases on GaN and SiC, ten of this method's conduction edges were within about 0.8 eV, as often high as low. MgO's was about 3 eV too low, and that of an oxide of Al and Ti 1.5 eV too high. So a change in the barrier for electrons between insulators was no better than predicting none.", "caveats": ["By our own rule, a cell is partly crystallised if its cations' strongest Bragg peak is over half a perfect crystal's. Glassy ones have 0.15 to 0.4 of it, and some lie between.", "The hybrid's gaps of these glasses can miss those of real films by about 2 eV either way. Silica's is 9.9 eV against a measured 8.9 (Afanas'ev and Stesmans, 2000), and MgO's barriers on GaN are 2.3 eV for holes and 0.1 for electrons, against a measured 1.2 and 2.8 (Supardan and colleagues, 2019)."], "quench_ps": 13.8, "partly_crystallised": false, "density_g_cm3": 4.091, "optical_permittivity_zz": 3.542, "gap_ev": {"r2scan": 4.231, "hse06": 5.271, "dielectric_dependent_pbe0": 6.322, "dielectric_dependent_pbe0_with_vibrations": 6.078}, "cations": {"Mg": {"anions_around": 5.0, "median_bond_angstrom": 2.045}, "Zr": {"anions_around": 6.105, "median_bond_angstrom": 2.119}}, "largest_force_left_ev_angstrom": 0.038, "structure_from_learned_potential": {"lattice_angstrom": [[11.213, 0.0, 0.0], [0.0, 11.213, 0.0], [0.0, 0.0, 11.213]], "sites_fractional": [["O", 0.4115, 0.8541, 0.4274], ["O", 0.9096, 0.2391, 0.702], ["O", 0.006, 0.0156, 0.5297], ["O", 0.5504, 0.3347, 0.3506], ["Mg", 0.6817, 0.5302, 0.6767], ["Mg", 0.8366, 0.6059, 0.8946], ["Mg", 0.2218, 0.9361, 0.0903], ["Mg", 0.3914, 0.4562, 0.5322], ["O", 0.9065, 0.0515, 0.3135], ["Zr", 0.6948, 0.7433, 0.155], ["O", 0.1824, 0.8654, 0.649], ["Mg", 0.7869, 0.0085, 0.8213], ["Zr", 0.2964, 0.0193, 0.8375], ["O", 0.5594, 0.3384, 0.8738], ["O", 0.9979, 0.4995, 0.2515], ["Zr", 0.0832, 0.0693, 0.368], ["Mg", 0.3433, 0.8496, 0.5949], ["O", 0.2034, 0.3392, 0.2062], ["O", 0.7646, 0.1646, 0.8864], ["Mg", 0.2088, 0.2744, 0.8276], ["O", 0.5042, 0.5296, 0.1727], ["Mg", 0.8916, 0.3258, 0.5538], ["O", 0.0504, 0.6898, 0.4149], ["Mg", 0.1305, 0.7545, 0.2708], ["O", 0.4271, 0.3243, 0.0894], ["O", 0.5922, 0.8179, 0.5752], ["Mg", 0.7687, 0.1988, 0.0498], ["Zr", 0.5838, 0.473, 0.986], ["O", 0.6085, 0.1894, 0.6853], ["O", 0.1414, 0.0743, 0.1807], ["O", 0.1612, 0.9009, 0.364], ["O", 0.957, 0.7696, 0.6389], ["O", 0.718, 0.1574, 0.2166], ["Mg", 0.4903, 0.6649, 0.5743], ["O", 0.7704, 0.9755, 0.6446], ["O", 0.6248, 0.9371, 0.8175], ["O", 0.9649, 0.5157, 0.0076], ["O", 0.7704, 0.6192, 0.5253], ["O", 0.5877, 0.0503, 0.4721], ["Mg", 0.8343, 0.0284, 0.4853], ["Zr", 0.0724, 0.8081, 0.773], ["Zr", 0.5498, 0.7721, 0.8454], ["O", 0.1729, 0.1264, 0.731], ["Zr", 0.4893, 0.9546, 0.0683], ["O", 0.9518, 0.9546, 0.8233], ["O", 0.1527, 0.9286, 0.9198], ["O", 0.5815, 0.7968, 0.0258], ["O", 0.6858, 0.3673, 0.1046], ["Zr", 0.5821, 0.0176, 0.655], ["O", 0.6287, 0.9259, 0.2131], ["Zr", 0.8505, 0.2374, 0.3119], ["Mg", 0.0068, 0.0899, 0.6954], ["Zr", 0.7469, 0.293, 0.7697], ["O", 0.0188, 0.2424, 0.383], ["O", 0.0013, 0.4553, 0.4944], ["O", 0.2492, 0.1203, 0.441], ["O", 0.7889, 0.4113, 0.3363], ["Mg", 0.1995, 0.5894, 0.4501], ["Mg", 0.6192, 0.2565, 0.5132], ["O", 0.5012, 0.5104, 0.6716], ["Zr", 0.5484, 0.2324, 0.1994], ["Mg", 0.4576, 0.3274, 0.7276], ["O", 0.571, 0.1162, 0.0491], ["Mg", 0.3035, 0.1456, 0.6082], ["O", 0.7789, 0.6095, 0.2571], ["O", 0.4249, 0.7478, 0.719], ["O", 0.1426, 0.255, 0.9853], ["Zr", 0.3177, 0.4824, 0.1946], ["O", 0.4123, 0.8905, 0.9101], ["O", 0.3033, 0.6134, 0.5842], ["O", 0.9173, 0.2939, 0.1296], ["Mg", 0.0267, 0.1618, 0.0744], ["Mg", 0.0939, 0.4009, 0.071], ["O", 0.3659, 0.8879, 0.1855], ["O", 0.7868, 0.1987, 0.4713], ["Mg", 0.1038, 0.3844, 0.3492], ["O", 0.3699, 0.1877, 0.8131], ["O", 0.5824, 0.7192, 0.2984], ["O", 0.3375, 0.0708, 0.0157], ["O", 0.4064, 0.1416, 0.2593], ["Mg", 0.0998, 0.6442, 0.9955], ["Mg", 0.7945, 0.9934, 0.1965], ["Zr", 0.5995, 0.8867, 0.3981], ["Mg", 0.4646, 0.2132, 0.9512], ["Mg", 0.0665, 0.8455, 0.5116], ["Mg", 0.3273, 0.988, 0.3385], ["O", 0.7256, 0.3795, 0.6043], ["O", 0.7766, 0.8625, 0.433], ["O", 0.8943, 0.05, 0.055], ["Zr", 0.9716, 0.8915, 0.0093], ["Mg", 0.2675, 0.1983, 0.1219], ["O", 0.7455, 0.4647, 0.8399], ["O", 0.1014, 0.7989, 0.1067], ["Mg", 0.3503, 0.2584, 0.3922], ["O", 0.2713, 0.4283, 0.4003], ["O", 0.9572, 0.7364, 0.9126], ["O", 0.5009, 0.5589, 0.4386], ["O", 0.1795, 0.6687, 0.8332], ["Mg", 0.4064, 0.7421, 0.2882], ["Zr", 0.6151, 0.5141, 0.321], ["O", 0.4764, 0.5995, 0.9029], ["O", 0.2938, 0.4138, 0.7661], ["O", 0.2187, 0.5308, 0.062], ["Zr", 0.8503, 0.4739, 0.1398], ["O", 0.4157, 0.2804, 0.5577], ["O", 0.3961, 0.001, 0.6691], ["Zr", 0.3317, 0.5849, 0.7702], ["Zr", 0.9089, 0.573, 0.4062], ["Zr", 0.7776, 0.7852, 0.6071], ["O", 0.2683, 0.6405, 0.2859], ["O", 0.8435, 0.8345, 0.1297], ["O", 0.7253, 0.5968, 0.0355], ["O", 0.7097, 0.6967, 0.7636]]}, "structure_after_r2scan": {"lattice_angstrom": [[10.954, 0.183, 0.314], [0.183, 11.222, -0.125], [0.314, -0.125, 11.47]], "sites_fractional": [["O", 0.4061, 0.876, 0.4219], ["O", 0.9173, 0.237, 0.6895], ["O", 0.0017, 0.0136, 0.5297], ["O", 0.5381, 0.3511, 0.3515], ["Mg", 0.6583, 0.5153, 0.7171], ["Mg", 0.8576, 0.5819, 0.9097], ["Mg", 0.2312, 0.9323, 0.0929], ["Mg", 0.3876, 0.46, 0.528], ["O", 0.9108, 0.0528, 0.3145], ["Zr", 0.698, 0.7428, 0.1486], ["O", 0.1705, 0.8472, 0.6341], ["Mg", 0.7825, 0.9932, 0.8144], ["Zr", 0.2941, 0.0325, 0.854], ["O", 0.5636, 0.3452, 0.8687], ["O", 0.0017, 0.4886, 0.2467], ["Zr", 0.0842, 0.0714, 0.372], ["Mg", 0.3467, 0.8523, 0.5931], ["O", 0.215, 0.3406, 0.2112], ["O", 0.7794, 0.1535, 0.8781], ["Mg", 0.2043, 0.2771, 0.8376], ["O", 0.5135, 0.5377, 0.1816], ["Mg", 0.8953, 0.3274, 0.5483], ["O", 0.0386, 0.6946, 0.401], ["Mg", 0.1291, 0.7546, 0.2615], ["O", 0.4452, 0.339, 0.0867], ["O", 0.5773, 0.8351, 0.5641], ["Mg", 0.7747, 0.1826, 0.0444], ["Zr", 0.5823, 0.4715, 0.9955], ["O", 0.6118, 0.1869, 0.6909], ["O", 0.1595, 0.0774, 0.1949], ["O", 0.1593, 0.9001, 0.3551], ["O", 0.9404, 0.745, 0.6226], ["O", 0.7205, 0.158, 0.2223], ["Mg", 0.5303, 0.6621, 0.5901], ["O", 0.7666, 0.9644, 0.6425], ["O", 0.6095, 0.9385, 0.8172], ["O", 0.977, 0.5059, 0.0121], ["O", 0.7374, 0.6247, 0.482], ["O", 0.5885, 0.0615, 0.4799], ["Mg", 0.8274, 0.0341, 0.4871], ["Zr", 0.0508, 0.7825, 0.7488], ["Zr", 0.528, 0.7718, 0.8477], ["O", 0.1732, 0.1289, 0.7407], ["Zr", 0.5032, 0.9613, 0.0696], ["O", 0.9598, 0.9386, 0.811], ["O", 0.1386, 0.9844, 0.9577], ["O", 0.5985, 0.8053, 0.0144], ["O", 0.6973, 0.3557, 0.0913], ["Zr", 0.5752, 0.018, 0.658], ["O", 0.6297, 0.9311, 0.2101], ["Zr", 0.8528, 0.2375, 0.3102], ["Mg", 0.0126, 0.084, 0.6929], ["Zr", 0.7532, 0.2862, 0.7703], ["O", 0.0152, 0.2457, 0.3925], ["O", 0.9969, 0.4651, 0.4864], ["O", 0.2499, 0.1236, 0.444], ["O", 0.7808, 0.4122, 0.3258], ["Mg", 0.1832, 0.5856, 0.4519], ["Mg", 0.6151, 0.2578, 0.5241], ["O", 0.4883, 0.503, 0.668], ["Zr", 0.5587, 0.2472, 0.2007], ["Mg", 0.4513, 0.3279, 0.7332], ["O", 0.5897, 0.121, 0.0495], ["Mg", 0.3002, 0.1431, 0.608], ["O", 0.7845, 0.61, 0.246], ["O", 0.4145, 0.7412, 0.7126], ["O", 0.1583, 0.2511, 0.9971], ["Zr", 0.3241, 0.4854, 0.2025], ["O", 0.389, 0.8817, 0.9233], ["O", 0.2594, 0.5859, 0.5984], ["O", 0.9289, 0.2837, 0.1357], ["Mg", 0.046, 0.1413, 0.0687], ["Mg", 0.1038, 0.3966, 0.0875], ["O", 0.3756, 0.8905, 0.1837], ["O", 0.7838, 0.2064, 0.47], ["Mg", 0.1066, 0.38, 0.3507], ["O", 0.3754, 0.1891, 0.8233], ["O", 0.5848, 0.7289, 0.2974], ["O", 0.3597, 0.0791, 0.02], ["O", 0.4157, 0.1501, 0.2561], ["Mg", 0.1087, 0.6372, 0.9978], ["Mg", 0.8025, 0.99, 0.2021], ["Zr", 0.5924, 0.9034, 0.3923], ["Mg", 0.4797, 0.2149, 0.9516], ["Mg", 0.0626, 0.8448, 0.4988], ["Mg", 0.3259, 0.9984, 0.3251], ["O", 0.7228, 0.3823, 0.6173], ["O", 0.7737, 0.8705, 0.4243], ["O", 0.8983, 0.0433, 0.0574], ["Zr", 0.9794, 0.8858, 0.0017], ["Mg", 0.2783, 0.1986, 0.1298], ["O", 0.7597, 0.4595, 0.8443], ["O", 0.1101, 0.7947, 0.0966], ["Mg", 0.3572, 0.2601, 0.397], ["O", 0.2722, 0.4294, 0.3996], ["O", 0.947, 0.7306, 0.9087], ["O", 0.4813, 0.5863, 0.4464], ["O", 0.1712, 0.675, 0.8365], ["Mg", 0.4037, 0.7485, 0.298], ["Zr", 0.6148, 0.536, 0.3366], ["O", 0.4933, 0.5998, 0.9012], ["O", 0.2868, 0.4131, 0.7854], ["O", 0.2272, 0.5318, 0.0733], ["Zr", 0.8483, 0.4621, 0.1387], ["O", 0.4137, 0.2799, 0.5629], ["O", 0.3872, 0.9996, 0.6777], ["Zr", 0.3181, 0.5808, 0.757], ["Zr", 0.9053, 0.5742, 0.3896], ["Zr", 0.7633, 0.7822, 0.5838], ["O", 0.2681, 0.6438, 0.2929], ["O", 0.8509, 0.8295, 0.1303], ["O", 0.7282, 0.5878, 0.0377], ["O", 0.6686, 0.6919, 0.7199]]}, "run_times": ["r²SCAN and HSE06 on the channel's crystal in our DFT code (8 atoms): 8 s on 16 vCPUs (Intel Xeon).", "melt, quench and vibrations of the glass with PET-MAD, 6 runs (113 atoms): 1,947 to 2,046 s each on 4 vCPUs (AMD EPYC).", "r²SCAN relaxation of the glass in our DFT code, 6 runs (113 atoms): 136 to 338 s each on 16 vCPUs (AMD EPYC, Intel Xeon).", "levels of the glass in our DFT code, once with HSE06 and twice with dielectric-dependent PBE0, 6 runs (113 atoms): 216 to 600 s each on 16 vCPUs (AMD EPYC, Intel Xeon).", "melt and quench of the insulator on the channel with PET-MAD, 10 runs (288 atoms): 755 to 1,910 s each on 16 vCPUs (AMD EPYC, Intel Xeon).", "r²SCAN relaxation of the stack in our DFT code, 10 runs (384 atoms): 189 to 388 s each on 16 vCPUs (AMD EPYC, Intel Xeon)."]}